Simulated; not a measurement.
{"formula": "Ca2ZrO4", "space_group": "Pbam", "property": "point defect", "of": {"defect": "interstitial H"}, "method": {"name": "HSE06 supercell at one k-point, with the atoms held where r²SCAN left them after a search in PBEsol, and corrected for its size", "program": "VASP 6.6.1, with our DFT code for the band gap and the permittivities, and pydefect 0.10.1 for the correction", "known_error": "Hydrogen's levels were 0.09 eV from measured ones on average in eight semiconductors, though in wide gaps it came out deep where a shallow state is also seen."}, "notes": ["Charges from +1 to −1 were calculated, in a supercell of 84 atoms whose images lie 11.4 Å apart. There, at one mean-value k-point, away from Γ, VASP relaxed twelve defect structures with PBEsol, and then, with r²SCAN, the best at each charge that the defect held. A relaxation stops, often at its first step in the second functional, once it is predicted to gain under 4 meV more in the first or 8 meV in the second, and that gain is counted. One that runs out of steps may have up to 50 meV left. The size correction (after Kumagai and Oba) uses a static permittivity of 13 to 25 by axis.", "Only its likeliest places were calculated, so a lower one may have been missed. Only the nearest neighbours are listed, so longer bonds may be left out.", "The remaining notes are on the crystal's structure and ground state.", "The gap in r²SCAN is typically 20 to 30% too narrow, by our tests."], "caution": "Some of these results are doubtful; see the notes after them.", "values": {"host_band_gap_eV": 5.46, "stable_charges": [1, -1], "transition_levels": [{"charges": "+1/-1", "above_valence_band_eV": 3.64, "below_conduction_band_eV": 1.83}]}, "structure": {"cell": {"a": 5.716, "b": 9.854, "c": 3.289}, "sites": [["Ca", "4g", 0.0667, 0.3197, 0], ["Zr", "2b", 0, 0, 0.5], ["O", "4g", 0.2293, 0.0439, 0], ["O", "4h", 0.1389, 0.8055, 0.5]], "relaxed_in": "r²SCAN", "starting_structure": "a calculated one from the Open Quantum Materials Database"}, "ground_state": {"method": "r²SCAN", "program": "our DFT code", "energy_above_hull_meV_per_atom": 0, "magnetic_order": "none"}, "notes_on_the_results": {"notes": ["VASP then ran HSE06 on four of the defect's structures and on the perfect cell, with the atoms held. Those are the states that were stable in r²SCAN or might become so, and the hybrid hasn't tested any other charge. The valence-band top is the perfect cell's highest level, moved by r²SCAN's step from its k-point to the true top, and the gap of 5.5 eV is HSE06's by our DFT code.", "As the Fermi level rises through the gap, the defect's charge goes from +1 to −1. (+1/−1) lies 3.64 eV above the valence-band top and 1.83 eV below the conduction-band bottom. It takes more than one electron at once (negative U), and there the charge 0 lies 1.43 eV higher.", "Counting from the valence-band top, the study from r²SCAN's energies, in the same gap, has (+1/−1) at 3.53 eV.", "At a charge of +1, it has 1 O at 0.97 Å. At a charge of −1, it has 1 Zr at 2.21 Å, 5 O at 2.31 to 2.66 Å and 4 Ca at 2.35 to 2.45 Å.", "HSE06 often makes so wide a gap too narrow, by a few tenths of an eV or, in the widest, by over 2 eV, so levels may lie further from one edge or both than is given, and one just inside the true gap may be missed.", "The remaining notes are on the crystal's structure and ground state.", "Learned potentials relaxed some other structures of this formula and put them higher, and DFT didn't calculate them, so one may still be lower."]}, "run_times": {"this_property": ["Our DFT code, r²SCAN single point (14 atoms, 60 k-points): 12 s on 4 vCPUs (Intel Xeon Platinum 8259CL).", "Our DFT code, HSE06 single point with band energies (14 atoms, 30 k-points, bands at 1 k-point): 30 s on 16 vCPUs (AMD EPYC).", "Our DFT code, r²SCAN single point with band energies (14 atoms, 135 k-points, bands at 4 k-points): 13 s on 4 vCPUs (Intel Xeon 6975P-C).", "Our DFT code, r²SCAN DFPT Γ-point phonons, permittivity and Born charges with their ground state (14 atoms, 60 k-points, further k-points of its own for the field's response): 68 s on 4 vCPUs (Intel Xeon 6975P-C).", "pydefect, finite-size charge corrections, 22 runs: 2 to 3 s each on 4 vCPUs (AMD EPYC), summing to 47 s.", "Its runs, timed or not, include those on the perfect crystal, and the semilocal search for the defect's structures."]}}